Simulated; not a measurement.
{"formula": "BaRhSnGe2", "space_group": "I4mm", "property": "relaxed structure and formation energy", "method": {"name": "r²SCAN", "program": "dft", "known_error": "On alloys and other crystals with few anions or none in our tests, it missed measured formation enthalpies by 0.05 eV per atom and volumes by 1.5% on average. Its competing phases and elements may have used any of our builds. Put on one zero, their energies agreed within 0.13 meV per atom in nine of ten, but about one magnetic run in fifty ended in another state."}, "notes": ["A learned potential took the relaxation's first steps, and DFT finished it. No distortion of lower symmetry was looked for, except any that an order of spins or orbitals brings, so the crystal may be unstable against one.", "The values with spin–orbit coupling rest on a further run, with no atom moved. All the others leave it out.", "The hull is built from a list of measured and predicted phases of these elements, in the same method. Most of those were relaxed by a learned potential and then loosely by DFT, which in a few left the potential's cell as it was.", "In our tests the cohesive energies of 22 transition metals missed by 0.4 eV per atom on average, and a compound carries its elements' errors in proportion.", "The states at the Fermi level are averaged over about 0.1 eV.", "The formation energy is relative to bcc Ba, fcc Rh, grey Sn and diamond Ge.", "Our list of phases has no other structure of this formula, so none was compared.", "r²SCAN puts grey tin, the reference for Sn, about 0.1 eV per atom too far below white tin, the metal (against the real difference in Mehl et al., arXiv:2010.07168). So a metal's formation energy can be about 0.1 eV too high for each Sn atom, as our fit to measured intermetallics also finds, with a wide scatter. That changes its energy above the hull only where elemental Sn is a competing phase."], "values": {"formation_energy_eV_per_atom": -0.587, "energy_above_hull_meV_per_atom": 34, "cohesive_energy_eV_per_atom": 4.29, "band_gap_eV": 0.0, "states_at_fermi_level_per_eV_per_atom": 0.35, "unenhanced_sommerfeld_coefficient_mJ_per_K2_per_mol_of_atoms": 0.81, "density_g_per_cm3": 7.27, "volume_Å3_per_atom": 23.02, "magnetic_order": "none", "formation_energy_with_spin_orbit_eV_per_atom": -0.587, "band_gap_with_spin_orbit_eV": 0.0, "states_at_fermi_level_with_spin_orbit_per_eV_per_atom": 0.34, "dimensions_of_bonding": 3, "is_polar": true, "nearest_neighbours_Å": {"Rh–Ge": 2.51, "Rh–Sn": 2.66, "Ba–Sn": 3.46}, "neighbours": {"Ba": "4 Sn at 3.46 Å, 8 Ge (4 at 3.47 and 4 at 3.58 Å) and 5 Rh (1 at 3.63 and 4 at 3.69 Å)", "Rh": "4 Ge at 2.51 Å, 1 Sn at 2.66 Å and 5 Ba (1 at 3.63 and 4 at 3.69 Å)", "Sn": "1 Rh at 2.66 Å, 4 Ge at 2.88 Å and 4 Ba at 3.46 Å", "Ge": "2 Rh at 2.51 Å (137° apart), 2 Sn at 2.88 Å, 4 Ge at 3.31 Å and 4 Ba (2 at 3.47 and 2 at 3.58 Å)"}, "lowest_mixture_of_other_formulas": [{"formula": "RhGe", "space_group": "Pnma", "share_of_atoms": 0.4, "formation_energy_eV_per_atom": -0.558, "structure_is_from": "the Materials Project"}, {"formula": "BaGe2", "space_group": "Pnma", "share_of_atoms": 0.3, "formation_energy_eV_per_atom": -0.631, "structure_is_from": "the Materials Project"}, {"formula": "BaSn2", "space_group": "P-3m1", "share_of_atoms": 0.3, "formation_energy_eV_per_atom": -0.696, "structure_is_from": "the Materials Project"}], "energy_above_that_mixture_meV_per_atom": 34}, "structure": {"cell": {"a": 4.674, "c": 10.536}, "sites": [["Ba", "2a", 0, 0, 0], ["Rh", "2a", 0, 0, 0.3446], ["Sn", "2a", 0, 0, 0.5968], ["Ge", "4b", 0, 0.5, 0.2568]], "relaxed_in": "r²SCAN", "before_relaxation": {"source": "a calculated one from the Open Quantum Materials Database", "space_group": "I4mm", "cell": {"a": 4.705, "c": 10.646}, "sites": [["Ba", "2a", 0, 0, 0], ["Rh", "2a", 0, 0, 0.345], ["Sn", "2a", 0, 0, 0.5959], ["Ge", "4b", 0, 0.5, 0.2569]]}}, "notes_on_the_results": {"notes": ["No lower state came from starting with parallel or opposed spins."]}, "run_times": {"relaxation_and_ground_state": ["The learned potential PET-MAD, first guess at the structure, which DFT may not use (5 atoms): 8 s on 4 vCPUs (AMD EPYC).", "r²SCAN single point, 7 runs: from 8 s (5 atoms, 75 k-points, spin-polarised) to 23 s (10 atoms, 144 k-points, spin-polarised, light settings) on 4 vCPUs (AMD EPYC), summing to 1.7 min.", "r²SCAN single point (10 atoms, 144 k-points, spin-polarised, light settings): 10 s on 16 vCPUs (AMD EPYC).", "r²SCAN relaxation (5 atoms, 400 k-points, 5 steps): 13 s on 4 vCPUs (AMD EPYC).", "r²SCAN relaxation (5 atoms, 864 k-points, 4 steps): 12 s on 16 vCPUs (AMD EPYC).", "r²SCAN single point with band energies (5 atoms, 400 k-points, bands at 199 k-points): 29 s on 4 vCPUs (AMD EPYC).", "r²SCAN single point with density of states (5 atoms, 147 k-points, 1,176-point k-mesh for the density of states): 19 s on 4 vCPUs (AMD EPYC).", "r²SCAN+SOC single point with density of states (5 atoms, 147 k-points, 1,176-point k-mesh for the density of states): 15 s on 16 vCPUs (AMD EPYC).", "Together these used 21 vCPU-minutes."]}}